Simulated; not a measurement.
{"material": "amorphous SiO₂/largely crystalline HfO₂ with an oxide layer of 75% Ti and 25% Hg", "family": "dipole layers between amorphous silica and largely crystalline hafnia", "design": {"dopant": "Ti", "codopant": "Hg", "share": 25}, "added_cations_1e14_per_cm2": {"Hg": 1.81, "Ti": 5.44}, "method": "Learned potentials made this structure. NEP89 quenched the two films, and PET-MAD relaxed them, and then, with every mass set to 25 u, melted the middle of the stack at 5000 K, held it at 3200 K for 4.5 ps, cooled it to 1400 K in 9 ps and then to 100 K, and relaxed it. r²SCAN at 500 eV (PAW, Γ point, dipole correction) then relaxed it for up to 12 steps, towards 0.12 eV/Å. Atoms tagged 0 stayed where the potentials put them, and those tagged 2 moved as one body. The undoped stacks' and crystalline oxides' values were calculated beforehand in the DFT code, with the same PAW files. A threshold shift is the vacuum step of a blank, which is the same stack with a layer of HfO₂, less this stack's.", "check_against_measurements": "This method missed its check: for six elements, differences between mean shifts were 0.32 V off, where 0.25 was allowed and predicting no change gives 0.44. That supports a large change's direction, and not its size. The other quantities are unchecked. No measured shift was compared for Hg. Measured with Ti alone, in other stacks: about +0.25 V for 1 nm of its oxide (Maeng et al., Applied Physics Letters 96, 082905, 2010).", "limits": "There is no silicon channel, gate metal or fixed charge, and the layer was put at the interface by hand. The potentials have no explicit long-range electrostatics. PET-MAD's energies favour large dipoles more than r²SCAN's do, so it probably exaggerates differences between layers. The slab's free faces can set its gap. The melt's height is fixed by an assumed volume for each oxide, which the added thickness mostly repeats.", "note": "This is one small glass. Its step scatters from glass to glass by 0.6 to 1.2 V, depending on the layer, so only the mean of many is a prediction. A state's shares are as the DFT code divides it among the atoms, and another division would give other shares.", "zero_of_the_shifts": "The blank only adds HfO₂ to HfO₂, which should shift nothing, yet its vacuum step lies 0.26 ± 0.05 V from that of the stack with no layer, for an unknown cause. So the zero of these shifts is unsure by about that much, and those from the blank were mostly more negative than the measured ones.", "threshold_shift_of_all_cells_V": {"mean": -0.39, "standard_error": 0.068, "cells": 112, "mean_from_the_stack_with_no_layer": -0.12}, "r2SCAN": {"vacuum_step_hafnia_less_silica_eV": -1.115, "slab_gap_eV": 3.044, "highest_filled_state_shares": {"O": 0.95, "Si": 0.0, "Hf": 0.05, "Ti": 0.0, "Hg": 0.0}, "lowest_empty_state_shares": {"O": 0.44, "Si": 0.03, "Hf": 0.02, "Ti": 0.19, "Hg": 0.32}, "threshold_shift_V": -0.545, "largest_force_left_eV_per_angstrom": 0.996, "dopants": {"Hg": {"effective_coordination_number": 2.13, "oxygen_bond_angstrom": 2.039, "share_of_its_oxygens_on_Si": 0.75, "share_of_its_oxygens_on_Hf": 0.25}, "Ti": {"effective_coordination_number": 4.16, "oxygen_bond_angstrom": 1.86, "share_of_its_oxygens_on_Si": 0.29, "share_of_its_oxygens_on_Hf": 0.62}}, "Si_O_Si_bridges": 41, "oxygens_on_one_Si": 14, "O_O_bonds": 0}, "structure_from_the_learned_potentials": {"cell_angstrom": [10.5, 10.5, 29.0], "elements": "O O O O O O Si O O O O Si O Si O O O O O O Si Si O O O Si O O Si Si O O Si O O O Si Si O O O Si O Si O Si O O O O O Si Si Si O O Si Si O Si O Si O Si O O O Si O O O Si O Hf Hf O O Hf O Hf Hf O O Hf O O Hf O O O O O Hf Hf Hf O O O O O O Hf O Hf O O O Hf O Hf O Hf Hf Hf O O Hf O O O O O O Hf O O O O O O O O Hf O O O Hf Hf O O Hf Hf O O O Ti O Hg O O O Ti O O O O O Ti O Ti O Ti Hg O Ti O", "tags": "0111001010010010101010111001010000101100101101000110011100100100110111011222112211222222211111112221222212221112211111212111122211211221212221111111111111111111111111", "positions_angstrom": [[5.513, 0.102, 5.561], [9.676, 0.674, 9.918], [6.489, 6.867, 9.99], [7.138, 4.989, 11.7], [1.048, 9.253, 6.324], [4.401, 6.578, 8.449], [4.335, 3.607, 9.657], [0.268, 1.223, 5.519], [3.765, 4.916, 13.036], [9.171, 1.807, 7.506], [7.974, 6.078, 5.391], [4.304, 1.106, 13.821], [6.774, 4.021, 6.37], [9.333, 6.546, 8.133], [0.378, 0.415, 12.319], [2.059, 8.61, 8.638], [10.026, 8.818, 11.0], [5.366, 3.629, 8.451], [9.394, 6.598, 9.754], [2.837, 3.448, 9.011], [5.255, 7.61, 9.309], [8.251, 4.642, 6.17], [4.381, 4.989, 10.474], [7.995, 7.467, 11.949], [0.401, 0.265, 17.662], [6.03, 10.327, 8.575], [4.247, 4.987, 6.407], [7.25, 2.389, 11.239], [10.263, 1.562, 8.658], [2.601, 8.423, 10.199], [8.074, 7.434, 7.578], [4.642, 2.486, 6.152], [9.298, 1.867, 5.886], [9.106, 3.44, 5.448], [2.263, 7.107, 11.092], [2.879, 0.58, 6.06], [5.932, 1.456, 11.166], [10.369, 1.202, 16.328], [4.71, 0.629, 8.034], [7.489, 8.835, 5.464], [3.95, 2.636, 14.302], [4.408, 0.924, 6.444], [4.853, 6.956, 17.177], [1.93, 0.541, 11.882], [7.22, 0.104, 7.521], [7.694, 3.573, 12.231], [5.75, 8.758, 8.338], [9.016, 5.047, 7.559], [2.831, 7.26, 6.504], [2.044, 1.897, 11.016], [2.27, 9.813, 10.921], [1.318, 0.357, 6.44], [1.547, 7.996, 7.23], [1.645, 3.162, 10.093], [5.715, 2.08, 19.75], [1.435, 4.394, 11.12], [7.268, 7.373, 6.145], [4.265, 6.544, 6.827], [6.25, 0.254, 10.114], [5.257, 3.793, 6.839], [1.049, 0.831, 7.977], [6.727, 6.539, 11.553], [5.643, 7.14, 6.185], [7.098, 10.354, 5.909], [4.714, 2.371, 10.629], [4.245, 8.336, 10.324], [0.276, 7.023, 7.513], [9.664, 10.376, 11.359], [5.382, 6.86, 12.369], [0.268, 2.961, 9.284], [8.124, 0.929, 5.247], [9.46, 7.335, 11.208], [1.01, 4.315, 14.041], [0.404, 1.882, 23.322], [0.405, 7.136, 23.32], [5.657, 3.035, 23.743], [2.111, 10.0, 19.845], [5.324, 4.481, 14.443], [9.159, 8.286, 23.745], [9.156, 9.721, 22.216], [0.419, 1.068, 19.637], [9.156, 9.995, 20.021], [2.15, 8.284, 23.746], [7.404, 7.138, 23.325], [7.404, 0.632, 21.735], [3.904, 0.632, 21.733], [2.155, 4.47, 22.223], [5.655, 8.286, 23.753], [9.155, 5.844, 23.694], [1.995, 4.321, 17.006], [2.03, 4.818, 20.068], [0.299, 8.124, 18.334], [5.545, 3.424, 18.177], [0.414, 6.33, 19.606], [7.242, 0.709, 19.582], [7.402, 4.37, 18.209], [7.408, 3.358, 21.929], [3.905, 5.883, 21.738], [0.408, 5.875, 21.741], [3.628, 5.174, 15.399], [0.406, 3.349, 21.931], [3.904, 7.134, 23.325], [5.652, 0.594, 23.69], [2.154, 9.719, 22.215], [4.043, 10.032, 17.816], [0.405, 8.599, 21.922], [2.158, 5.842, 23.695], [5.656, 4.475, 22.219], [8.94, 1.943, 19.422], [2.124, 8.901, 18.023], [9.295, 3.628, 12.361], [5.654, 9.723, 22.221], [9.159, 4.473, 22.222], [7.424, 5.948, 19.614], [5.685, 4.726, 20.092], [9.194, 4.739, 20.163], [3.971, 0.834, 19.61], [2.356, 7.627, 16.489], [2.153, 3.031, 23.751], [6.285, 1.405, 17.423], [3.905, 3.357, 21.934], [3.988, 4.879, 18.303], [5.573, 10.093, 20.163], [4.278, 6.298, 19.762], [2.541, 7.232, 19.121], [9.154, 0.592, 23.689], [3.906, 8.606, 21.936], [0.404, 0.625, 21.737], [5.911, 7.279, 19.77], [9.226, 0.379, 15.519], [7.404, 5.884, 21.741], [3.737, 2.338, 18.116], [8.878, 8.625, 18.518], [9.155, 3.034, 23.748], [5.653, 5.844, 23.693], [10.385, 5.403, 18.034], [7.405, 1.888, 23.318], [9.334, 3.716, 18.338], [7.404, 8.606, 21.934], [2.154, 0.589, 23.687], [3.904, 1.884, 23.319], [2.232, 3.417, 15.234], [0.65, 2.803, 18.593], [9.026, 7.264, 19.952], [7.748, 7.061, 17.688], [6.433, 7.187, 16.356], [9.494, 2.594, 16.647], [7.644, 2.104, 15.415], [7.269, 9.788, 18.076], [2.922, 0.535, 13.173], [1.24, 1.737, 15.626], [5.63, 10.341, 16.803], [6.596, 8.933, 15.65], [2.281, 2.006, 20.082], [5.466, 0.957, 12.659], [8.281, 10.469, 12.19], [6.459, 6.052, 14.996], [2.359, 3.486, 18.766], [4.893, 0.367, 15.154], [0.262, 4.703, 12.469], [6.926, 3.351, 13.663], [3.765, 6.075, 11.756], [7.596, 9.614, 13.903], [5.755, 3.589, 16.157], [3.145, 6.033, 16.855], [10.275, 6.419, 12.264]]}, "structure_after_r2SCAN": {"cell_angstrom": [10.5, 10.5, 29.0], "elements": "O O O O O O Si O O O O Si O Si O O O O O O Si Si O O O Si O O Si Si O O Si O O O Si Si O O O Si O Si O Si O O O O O Si Si Si O O Si Si O Si O Si O Si O O O Si O O O Si O Hf Hf O O Hf O Hf Hf O O Hf O O Hf O O O O O Hf Hf Hf O O O O O O Hf O Hf O O O Hf O Hf O Hf Hf Hf O O Hf O O O O O O Hf O O O O O O O O Hf O O O Hf Hf O O Hf Hf O O O Ti O Hg O O O Ti O O O O O Ti O Ti O Ti Hg O Ti O", "tags": "0111001010010010101010111001010000101100101101000110011100100100110111011222112211222222211111112221222212221112211111212111122211211221212221111111111111111111111111", "positions_angstrom": [[5.513, 0.102, 5.561], [9.731, 0.673, 9.915], [6.344, 6.832, 10.071], [7.278, 5.043, 11.679], [1.048, 9.253, 6.324], [4.401, 6.578, 8.449], [4.323, 3.57, 9.656], [0.268, 1.223, 5.519], [2.788, 4.978, 12.956], [9.171, 1.807, 7.506], [7.974, 6.078, 5.391], [4.494, 1.394, 13.732], [6.774, 4.021, 6.37], [9.333, 6.546, 8.133], [0.477, 0.431, 12.321], [2.059, 8.61, 8.638], [9.974, 8.836, 11.076], [5.366, 3.629, 8.451], [9.323, 6.651, 9.759], [2.837, 3.448, 9.011], [5.209, 7.634, 9.314], [8.251, 4.642, 6.17], [4.298, 4.871, 10.603], [7.837, 7.564, 11.937], [0.929, 0.632, 17.5], [6.03, 10.327, 8.575], [4.247, 4.987, 6.407], [7.245, 2.496, 11.036], [10.263, 1.562, 8.658], [2.592, 8.554, 10.203], [8.074, 7.434, 7.578], [4.642, 2.486, 6.152], [9.298, 1.867, 5.886], [9.106, 3.44, 5.448], [2.176, 7.28, 11.109], [2.879, 0.58, 6.06], [5.99, 1.485, 11.078], [10.979, 1.582, 16.175], [4.71, 0.629, 8.034], [7.489, 8.835, 5.464], [4.322, 3.008, 14.0], [4.408, 0.924, 6.444], [5.351, 7.213, 17.035], [2.014, 0.71, 11.872], [7.22, 0.104, 7.521], [7.872, 3.586, 12.028], [5.75, 8.758, 8.338], [9.016, 5.047, 7.559], [2.831, 7.26, 6.504], [1.959, 2.13, 11.101], [2.351, 10.016, 10.843], [1.318, 0.357, 6.44], [1.547, 7.996, 7.23], [1.586, 3.294, 10.033], [6.114, 2.501, 19.646], [1.347, 4.649, 10.875], [7.268, 7.373, 6.145], [4.265, 6.544, 6.827], [6.313, 0.233, 10.101], [5.257, 3.793, 6.839], [1.049, 0.831, 7.977], [6.632, 6.503, 11.615], [5.643, 7.14, 6.185], [7.098, 10.354, 5.909], [4.691, 2.277, 10.554], [4.227, 8.383, 10.339], [0.276, 7.023, 7.513], [9.757, 10.423, 11.363], [5.299, 6.436, 12.528], [0.24, 2.984, 9.223], [8.124, 0.929, 5.247], [9.33, 7.371, 11.226], [0.642, 4.284, 14.098], [0.781, 2.307, 23.123], [0.782, 7.562, 23.121], [6.034, 3.46, 23.545], [2.467, 10.452, 19.705], [5.841, 4.788, 14.393], [9.535, 8.711, 23.546], [9.532, 10.146, 22.018], [0.834, 1.511, 19.461], [9.535, 10.416, 19.832], [2.526, 8.709, 23.548], [7.781, 7.563, 23.126], [7.781, 1.057, 21.537], [4.281, 1.057, 21.535], [2.532, 4.896, 22.025], [6.032, 8.711, 23.554], [9.532, 6.269, 23.495], [2.522, 4.755, 16.574], [2.38, 5.218, 19.87], [0.652, 8.489, 18.104], [5.893, 3.852, 18.113], [0.786, 6.703, 19.4], [7.626, 1.128, 19.386], [7.778, 4.765, 18.004], [7.785, 3.784, 21.73], [4.282, 6.308, 21.54], [0.785, 6.3, 21.542], [4.18, 5.813, 14.876], [0.783, 3.774, 21.732], [4.281, 7.559, 23.126], [6.029, 1.019, 23.492], [2.53, 10.144, 22.016], [4.368, 10.435, 17.73], [0.782, 9.024, 21.723], [2.534, 6.267, 23.496], [6.033, 4.9, 22.02], [9.348, 2.363, 19.224], [2.489, 9.291, 17.91], [9.477, 3.566, 11.974], [6.031, 10.148, 22.022], [9.535, 4.898, 22.024], [7.813, 6.339, 19.423], [6.047, 5.147, 19.881], [9.59, 5.132, 19.93], [4.35, 1.252, 19.445], [2.851, 7.965, 16.433], [2.53, 3.456, 23.553], [6.507, 1.8, 17.274], [4.282, 3.782, 21.735], [4.283, 5.301, 18.136], [5.971, 10.508, 19.958], [4.628, 6.746, 19.556], [2.87, 7.743, 19.156], [9.53, 1.017, 23.49], [4.282, 9.031, 21.737], [0.781, 1.05, 21.538], [6.294, 7.676, 19.581], [9.994, 0.643, 15.212], [7.78, 6.31, 21.542], [4.114, 2.769, 18.008], [9.262, 9.027, 18.367], [9.532, 3.459, 23.55], [6.03, 6.269, 23.494], [10.83, 5.739, 17.817], [7.782, 2.313, 23.119], [9.706, 4.074, 18.061], [7.781, 9.031, 21.735], [2.53, 1.014, 23.488], [4.281, 2.309, 23.121], [2.504, 3.899, 14.798], [1.058, 3.196, 18.317], [9.401, 7.664, 19.783], [8.174, 7.446, 17.512], [6.9, 7.435, 16.178], [9.936, 2.83, 16.463], [8.704, 1.994, 14.472], [7.689, 10.223, 17.855], [3.084, 0.817, 13.093], [1.83, 2.119, 15.461], [5.934, 10.756, 16.684], [6.819, 9.203, 15.526], [2.643, 2.473, 19.915], [5.653, 1.042, 12.602], [8.372, 10.678, 12.152], [7.11, 6.285, 14.805], [2.724, 3.91, 18.554], [5.039, 0.672, 15.076], [0.302, 4.802, 12.405], [7.358, 3.334, 13.619], [3.459, 6.004, 11.756], [7.626, 9.74, 13.755], [5.915, 4.142, 16.116], [3.676, 6.358, 16.49], [10.107, 6.463, 12.315]]}, "run_times": ["melt and quench of 2 cells with the learned potential PET-MAD, 64 runs (166 atoms): 3,304 to 5,383 s each on 4 vCPUs (AMD EPYC, Intel Xeon).", "r²SCAN relaxation, 123 runs (166 atoms): 114 to 1,283 s each on 16 vCPUs (AMD EPYC, Intel Xeon).", "HSE06 single point, 4 runs (166 atoms): 434 to 530 s each on 16 vCPUs (AMD EPYC)."]}